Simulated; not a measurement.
{"formula": "FeCo3", "space_group": "P4/nmm", "property": "magnetocrystalline anisotropy and orbital moments", "method": {"name": "r²SCAN with spin–orbit coupling, in the projected form, by second variation, summed by tetrahedra", "program": "dft", "known_error": "On 20 ferromagnetic metals in our tests, given their measured structures and orders, it had the measured easy direction for 16 and the anisotropy constant within a factor of two for 10, but another order can reverse its sign. r²SCAN has no unique form for spins that can tilt. On 60 random magnets with small cells, in the DFT code but with smearing, older PAW data and coarser k-meshes, the spin–orbit part in its multicollinear form, which we trust less, differed from the projected form's by a median of 21%, and had the other sign for 6. In the projected form, second variation came within 10% of self-consistent runs for 56 of the 58 of those that had both."}, "notes": ["The anisotropy is for 0 K, and includes the dipolar energy. We haven't tested the orbital moments against measurements.", "An element's sites are numbered as they come in the structure.", "The remaining notes are on the crystal's structure and ground state.", "r²SCAN puts the magnetic metals Cr, Fe and Co too low in energy beside many of their compounds, so one that has been made can seem unstable, most of all where that element is among its competing phases.", "r²SCAN can give a metal moments that are too large, or that the real one lacks, and can choose the wrong order."], "values": {"anisotropy_constant_MJ_per_m3": -0.41, "anisotropy_energy_meV_per_magnetic_atom": -0.028, "easy_plane_at_right_angles_to": "c", "direction_is_clear_of_the_k_point_error": true, "field_that_turns_it_out_of_the_plane_T": 0.46, "spin_magnetisation_T": 2.22, "orbital_moments_μB": {"spins along c": {"Fe": 0.051, "Co1": 0.075, "Co2": 0.063, "Co3": 0.067}, "spins along a": {"Fe": 0.051, "Co1": 0.076, "Co2": 0.066, "Co3": 0.07}}}, "structure": {"origin_choice": 2, "cell": {"a": 2.813, "c": 11.301}, "sites": [["Fe", "2c", 0.25, 0.25, 0.1879], ["Co", "2c", 0.25, 0.25, 0.4399], ["Co", "2c", 0.25, 0.25, 0.6863], ["Co", "2c", 0.25, 0.25, 0.9364]], "relaxed_in": "r²SCAN", "starting_structure": "a calculated one from the Alexandria database"}, "ground_state": {"method": "r²SCAN", "program": "dft", "energy_above_hull_meV_per_atom": 6, "magnetic_order": "ferromagnetic"}, "notes_on_the_results": {"notes": ["Spin–orbit coupling is added to the collinear state by second variation. In r²SCAN the spin moments within atomic spheres are Fe 3.00, Co1 2.07, Co2 1.96, Co3 1.97 μB. The magnetic atoms are taken to be those of Fe, Co1, Co2 and Co3.", "The spins lie in the plane at right angles to c. Along c they cost 0.0283 meV per magnetic atom more, so K = −0.41 MJ/m³, to within about 0.02 from the k-points and how they are summed.", "In meV per magnetic atom, the energy along a less that along c is made of −0.0249 from spin–orbit coupling in second variation with smearing, −0.0015 from removing the smearing and −0.0019 from the dipolar fields between the atoms (without a sample's shape). Half the change in each element's spin–orbit energy is Fe −0.0020, Co −0.0230. That splits what two elements cause together equally between them, and would add up to the first part if second order were exact.", "Orbital moments are means over a site's atoms, projected on orthogonalised (Löwdin) atomic orbitals, in second variation, and positive where parallel to the atom's spin.", "As a magnet it has no easy axis, and so no magnetic hardness.", "The dipolar part is summed over the spin density of the run without spin–orbit coupling. It leaves out each atom's field on itself, taking an atom to be all the points that lie nearest to it.", "In its projected form, r²SCAN sees the spin density only along the direction that is being tested, so a tilt of the spins away from that direction has no exchange field.", "The finest k-mesh has 3,200 points. The directions' energies are summed on it by tetrahedra, which have no smearing but converge more slowly with the k-mesh. The density, the spin and orbital moments and the elements' shares have a Gaussian smearing of 0.1 eV. The PAW data and the cutoff, of 561 eV, are the defaults of the DFT code."]}, "run_times": {"this_property": ["r²SCAN single point (8 atoms, 400 k-points, spin-polarised): 16 s on 4 vCPUs (Intel Xeon).", "NumPy and SciPy, dipolar sum over the spin density: 3 s on 4 vCPUs (Intel Xeon).", "r²SCAN single point with force-theorem magnetic anisotropy, continued from the converged state (8 atoms, 400 k-points, 3,200-point k-mesh for the non-self-consistent bands, spin-polarised): 2.4 min on 4 vCPUs (Intel Xeon).", "Together these used 11 vCPU-minutes."]}}